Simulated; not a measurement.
{"formula": "Zn5Ga", "space_group": "P-62m", "property": "orbital make-up of the electronic states", "method": {"name": "r²SCAN, with Löwdin's projections of the states", "program": "our DFT code", "known_error": "In our tests on 61 crystals, our DFT code and VASP agreed within 0.05 eV on a centre and 1 point on a share nine times in ten, but another choice of orbitals often changes a share by 10 to 60% of itself, and typically moves a centre by 0.1 eV, or by 0.3 for an early metal's d and 0.7 for a metal's p."}, "notes": ["Our DFT code projects the states on free atoms' orbitals, made orthogonal by Löwdin's method, and our own script averages over energy, so counts and shares are approximate.", "A shell's centre is the mean energy of the middle 80% of its filled states, over all its element's atoms, and its marks are the means around their 10% and 90% points. Its count includes its share of the bonds, so a formally empty shell has one too.", "In our tests against measurement (in arXiv:1505.05245 and arXiv:2007.11150), r²SCAN put the d states of Zn and Cd 1.6 to 3.2 eV too high.", "Energies are from the Fermi level, and states are counted down to −17 eV. A shell may have gaps between its marks, so its centre is a mean and needn't be a level. Weight in a distant band can pull a mark far out, and the centre too.", "Densities of states are of both spins, and are converged to about 5%, except beside narrow peaks and in dips. Those at the Fermi level are averaged over about 0.1 eV, so beside a steep edge they take in its tail."], "caution": "Some of these results are doubtful; see the notes after them.", "structure": {"cell": {"a": 4.476, "c": 5.313}, "sites": [["Zn", "2c", "1/3", "2/3", 0], ["Zn", "3g", 0.3331, 0, 0.5], ["Ga", "1a", 0, 0, 0]], "relaxed_in": "r²SCAN", "starting_structure": "a calculated one from the Open Quantum Materials Database"}, "values": {"filled_shells": {"Zn 3d": {"electrons_per_atom": 10.0, "centre_eV": -8.06, "lower_mark_eV": -8.7, "upper_mark_eV": -7.5}, "Ga 4s": {"electrons_per_atom": 1.6, "centre_eV": -7.23, "lower_mark_eV": -10.4, "upper_mark_eV": -2.5}, "Ga 4p": {"electrons_per_atom": 3.5, "centre_eV": -4.1, "lower_mark_eV": -8.5, "upper_mark_eV": -1.0}}, "states_at_the_fermi_level_per_eV_per_atom": 0.23, "mean_states_per_eV_per_atom_in_ranges_from_the_fermi_level": {"−1.5 to 0 eV": 0.22, "−0.3 to 0 eV": 0.23, "0 to 0.3 eV": 0.22, "0 to 1.5 eV": 0.3}, "shares_at_the_fermi_level_percent": {"Ga 4p": 19, "Ga 4s": 7, "Zn 3d": 3, "the rest": 71}, "states_at_the_fermi_level_per_eV_per_atom_of_its_element": {"Zn 3d": 0.007, "Ga 4s": 0.098, "Ga 4p": 0.26}}, "ground_state": {"method": "r²SCAN", "program": "our DFT code", "energy_above_hull_meV_per_atom": 51, "magnetic_order": "none"}, "notes_on_the_results": {"notes": ["Within 1.5 eV of the Fermi level the density of states, per eV and atom and averaged over about 0.1 eV, is highest (0.39) at +1.00 eV. Within 1.5 eV of the Fermi level it is lowest (0.19) at −0.55 eV.", "The rest of the states lies in shells that aren't named, such as most elements' outer s, or in no orbital, as between the atoms. At the Fermi level it is so large that the named shells are a poor description. Most metals' empty p shells aren't projected on, so their neighbours' counts and shares take in part of that weight.", "The remaining notes are on the crystal's structure and ground state.", "The crystal's relaxation moved far from the starting structure."]}, "run_times": {"this_property": ["Our DFT code, r²SCAN single point with density of states (6 atoms, 567 k-points, 3,757-point k-mesh for the density of states): 68 s on 4 vCPUs (Intel Xeon)."]}}